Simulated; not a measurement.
{"formula": "Na2TlReCl8", "space_group": "P2/m", "property": "magnetic ground state among collinear orders", "method": {"name": "r²SCAN+rVV10", "program": "dft", "known_error": "On insulators without a U in our tests, it told rightly whether a magnet has a net moment or is an antiferromagnet in 124 of 135, missed measured ordered moments by 0.4 μB on average, and gave an order to 9 of 22 that really have none. Its competing phases and elements may have used any of our builds. Put on one zero, their energies agreed within 0.13 meV per atom in nine of ten, but about one magnetic run in fifty ended in another state."}, "notes": ["The moments are spins alone, and a site's is that within a sphere whose radius is about 0.4 of its atom's shortest bond. That holds only a third to three quarters of a 4d or 5d ion's spin.", "A label such as Cl1 counts that element's sites, in the structure's order.", "The values with spin–orbit coupling rest on a further run, with no atom moved and the spins started along c. All the others leave it out.", "Without a U, the gap in r²SCAN+rVV10 of a compound with moments on an open d shell can be several times too narrow.", "The magnetic orders were compared without spin–orbit coupling, which is strong on Re, and can change which is lowest."], "caution": "Some of these results are doubtful; see the notes after them.", "structure": {"cell": {"a": 5.905, "b": 8.301, "c": 6.285, "beta": 91.76}, "sites": [["Na", "2i", 0, 0.26, 0], ["Tl", "1g", 0.5, 0, 0.5], ["Re", "1h", 0.5, 0.5, 0.5], ["Cl", "2m", 0.2062, 0, 0.1708], ["Cl", "2n", 0.268, 0.5, 0.1866], ["Cl", "4o", 0.2745, 0.2964, 0.6445]], "relaxed_in": "r²SCAN+rVV10", "starting_structure": "a calculated one from the Alexandria database"}, "values": {"magnetic_order": "antiferromagnetic", "kind_of_order_is_decided_in_this_method": true, "net_moment_μB_per_formula_unit": 0.0, "site_moments_μB": {"Tl": [0.13, -0.13], "Re": [1.68, -1.68], "Cl1": [0.11, -0.11], "Cl2": [0.06, -0.06]}, "with_spin_orbit": {"sizes_of_spin_moments_μB": {"Re": 1.64}}, "without_it_on_the_same_k_points": {"sizes_of_spin_moments_μB": {"Re": 1.68}}, "list_of_orders": [{"order": "the ground state's order (spins opposed in all of the Re–Re pairs at 5.91 Å, none at 6.30 Å and none at 8.26 Å)", "energy_meV_per_magnetic_atom": -39}, {"order": "spins opposed in none of the Re–Re pairs at 5.91 Å, all at 6.30 Å and none at 8.26 Å", "energy_meV_per_magnetic_atom": -37}, {"order": "spins opposed in all of the Re–Re pairs at 5.91 Å, all at 6.30 Å and none at 8.26 Å", "energy_meV_per_magnetic_atom": -6.3}, {"order": "parallel spins", "energy_meV_per_magnetic_atom": 0}]}, "ground_state": {"method": "r²SCAN+rVV10", "program": "dft", "energy_above_hull_meV_per_atom": 78}, "notes_on_the_results": {"notes": ["By their coarse meshes of k-points, the list's energies can be several meV off.", "Spins are opposed in all of the Re–Re pairs at 5.90 Å and in none at 6.29 Å. The spins form alternating (100) layers, 5.9 Å apart.", "This is the lowest state found from nine collinear starts. The list's distances and energies, per Re, are from rougher runs with fewer k-points, on the structure relaxed from parallel spins. With the two compared states relaxed and with the full k-points, this state lies 47 meV per Re below parallel spins. The list leaves out further states, from +24 up. In the list, the states at −6.3 and 0 are metals."]}}